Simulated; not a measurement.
{"formula": "Ba2In5Ga3", "space_group": "P-4m2", "property": "plasma frequency and Fermi velocity", "method": {"name": "r²SCAN", "program": "The DFT code and BoltzTraP2 26.3.1", "known_error": "In our tests on 28 metals, its plasma frequencies missed the measured ones by 13% in the median and were mostly too high, most of all in the magnets Fe and FeSn, at 1.7 and 2.6 times the measured."}, "notes": ["BoltzTraP2 interpolated the bands from 3410 irreducible k-points. The sums over the Fermi surface are at 300 K, without spin–orbit coupling. The plasma frequency is Drude's, unscreened. All electrons are taken to have one mean free path λ, which isn't calculated. Correlations that make electrons heavier are left out."], "structure": {"cell": {"a": 4.838, "c": 11.608}, "sites": [["Ba", "2g", 0, 0.5, 0.2662], ["In", "1a", 0, 0, 0], ["In", "1b", 0.5, 0.5, 0], ["In", "1c", 0.5, 0.5, 0.5], ["In", "2g", 0, 0.5, 0.8509], ["Ga", "1d", 0, 0, 0.5], ["Ga", "2g", 0, 0.5, 0.6176]], "relaxed_in": "r²SCAN", "starting_structure": "a calculated one from the Alexandria database"}, "values": {"plasma_frequency_eV": 3.33, "rms_fermi_velocity_1e5_m_per_s": 7.24, "resistivity_times_mean_free_path_1e-16_ohm_m2": 35.4, "lowest_plasma_frequency_eV": 1.92, "highest_plasma_frequency_eV": 3.85, "resistivity_times_mean_free_path_along_best_axis_1e-16_ohm_m2": 27.2, "resistivity_times_mean_free_path_along_worst_axis_1e-16_ohm_m2": 89.3}, "ground_state": {"method": "r²SCAN", "program": "dft", "energy_above_hull_meV_per_atom": 20, "magnetic_order": "none"}, "notes_on_the_results": {"notes": ["The plasma frequency is 3.85 eV in the ab plane and 1.92 along c, with a root mean square of 3.33. On their own k-mesh, these sums have 0.22 states per eV and atom at the Fermi level.", "The resistivity times λ is 27.2 × 10⁻¹⁶ Ω m² in the ab plane and 89.3 along c, with a harmonic mean of 35.4."]}, "run_times": {"this_property": ["r²SCAN single point with band energies (10 atoms, 192 k-points, bands at 40 k-points): 27 s on 4 vCPUs (AMD EPYC).", "r²SCAN single point with band energies, 11 runs (10 atoms, 192 k-points): from 16 s (bands at 90 k-points) to 81 s (bands at 1,705 k-points) on 16 vCPUs, summing to 7.6 min.", "BoltzTraP2, band interpolation and Boltzmann transport, 5 runs (10 atoms, 5 bands): from 3 s (40 irreducible k-points) to 13 s (1,260 irreducible k-points) on 4 vCPUs (AMD EPYC), summing to 31 s.", "BoltzTraP2, band interpolation and Boltzmann transport (10 atoms, 5 bands, 3,410 irreducible k-points): 52 s on 32 vCPUs (Intel Xeon).", "Together these used 2.6 vCPU-hours."]}}